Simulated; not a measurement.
{"formula": "BaMg3Pb2", "space_group": "C2/m", "property": "band gap", "method": {"name": "HSE06, without phonons or spin–orbit coupling, but for the values that name the coupling", "program": "dft", "known_error": "In our tests HSE06 closed several narrow gaps, of up to 0.3 eV, and an optical one of 0.75 eV. A zero can also be false where the real crystal has a lower symmetry."}, "values": {"band_gap_eV": 0.0, "band_gap_with_spin_orbit_eV": 0.0}, "structure": {"cell": {"a": 18.394, "b": 4.783, "c": 9.093, "beta": 115.66}, "sites": [["Ba", "4i", 0.141, 0, 0.0541], ["Mg", "4i", 0.0488, 0, 0.3896], ["Mg", "4i", 0.3146, 0, 0.545], ["Mg", "4i", 0.4105, 0, 0.3471], ["Pb", "4i", 0.2022, 0, 0.7024], ["Pb", "4i", 0.483, 0, 0.812]], "relaxed_in": "r²SCAN", "starting_structure": "a calculated one from the Alexandria database"}, "ground_state": {"method": "r²SCAN", "program": "dft", "energy_above_hull_meV_per_atom": 16, "band_gap_eV": 0.0, "band_gap_with_spin_orbit_eV": 0.0, "magnetic_order": "none"}, "notes_on_the_results": {"notes": ["The valence and conduction bands overlap, by at least 0.42 eV.", "When HSE06 is made self-consistent with spin–orbit coupling, any gap is still under 0.05 eV.", "The remaining notes are on the crystal's structure and ground state.", "Spin–orbit coupling takes the ground state's density of states at the Fermi level from 0.29 to 0.36 per eV per atom."]}, "run_times": {"this_property": ["HSE06 single point with band energies (12 atoms, 48 k-points, bands at 11 k-points): 44 s on 16 vCPUs (Intel Xeon).", "HSE06+SOC single point with band energies (12 atoms, 48 k-points, bands at 3 k-points): 4.0 min on 32 vCPUs (Intel Xeon).", "Together these used 2.3 vCPU-hours."]}}